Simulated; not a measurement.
{"formula": "Ba3SrTi4O12", "space_group": "I4mm", "property": "surface energy and band edges", "of": {"face": "(1 0 1)", "terminations": ["half a plane of O, with Ba2Ti2O2 at 1.47 Å beneath it as cut", "half a plane of O, with BaSrTi2O2 at 1.30 Å beneath it as cut"]}, "method": {"name": "r²SCAN on a slab", "program": "dft"}, "notes": ["The cut leaves half of one plane on each side, and a face that ends in a whole plane can have very different values.", "The cut breaks 20.1 Ba–O (2.78 to 2.90 Å), 8.9 Ti–O (1.99 to 2.23 Å) and 6.7 Sr–O (2.71 Å) bonds per nm², for the two new faces together.", "The slab's two sides differ, so its energy and stress are their means, and any pair of numbers is in the order of the terminations.", "The slab is bare and stoichiometric. A learned potential (PET-OMat) chose its cut.", "The remaining notes are on the crystal's structure and ground state.", "The gap in r²SCAN is typically 20 to 30% too narrow, by our tests."], "caution": "Some of these results are doubtful; see the notes after them.", "structure": {"cell": {"a": 7.912, "c": 8.123}, "sites": [["Ba", "2a", 0, 0, 0], ["Ba", "4b", 0, 0.5, 0.0006], ["Sr", "2a", 0, 0, 0.5089], ["Ti", "8c", 0.2492, 0.2492, 0.2591], ["O", "8c", 0.2466, 0.2466, 0.4848], ["O", "8d", 0.2476, 0, 0.7399], ["O", "8d", 0.2492, 0, 0.2408]], "relaxed_in": "r²SCAN", "starting_structure": "an ordered model of a disordered alloy, made by putting other elements into a structure from the Materials Project or the Crystallography Open Database and relaxing it with the learned potential PET-OMat", "slab": {"atoms": 60, "thickness_A": 17.0, "surface_cell": {"a": 6.91, "b": 6.91, "gamma": 69.8}}}, "values": {"mean_surface_energy_J_per_m2": null, "ionisation_energy_eV": null, "electron_affinity_eV": null}, "ground_state": {"method": "r²SCAN", "program": "dft", "energy_above_hull_meV_per_atom": 6, "magnetic_order": "none"}, "notes_on_the_results": {"notes": ["As cut, the slab has an electric field inside, from a polar cut or from charge that passes between its sides, and it wasn't relaxed. Another termination of this face needn't have one. Such a field tilts a slab's levels, and makes its energy depend on its thickness. So its figures are unreliable, and none is given as a value."], "on_the_method": {"known_error": "None applies, since it gives no value."}}, "run_times": {"this_property": ["The learned potential PET-OMat, first guess at the structure, which DFT may not use (20 atoms): 9 s on 4 vCPUs (Intel Xeon).", "The learned potential PET-OMat, screening and relaxations of candidate slabs, 6 runs (at most 128 atoms): from 74 s (1 face) to 5.7 min (13 faces) on 16 vCPUs (Intel Xeon), summing to 15 min.", "r²SCAN single point, 19 runs: from 21 s (40 atoms, 9 k-points, cell with vacuum) to 8.9 min (120 atoms, 40 k-points, cell with vacuum) on 16 vCPUs (AMD EPYC), summing to 42 min.", "r²SCAN single point, 8 runs: from 14 s (20 atoms, 45 k-points) to 47 s (60 atoms, 4 k-points, cell with vacuum) on 4 vCPUs (AMD EPYC), summing to 3.2 min.", "r²SCAN relaxation in a fixed cell, 4 runs (cell with vacuum): from 39 s (40 atoms, 9 k-points, 7 steps) to 1.7 min (100 atoms, 6 k-points, 10 steps) on 16 vCPUs (AMD EPYC), summing to 3.9 min.", "r²SCAN single point with band energies, 2 runs (9 k-points, cell with vacuum): 60 s (60 atoms, bands at 20 k-points) and 1.9 min (100 atoms, bands at 16 k-points) on 16 vCPUs (AMD EPYC).", "r²SCAN single point with band energies, 2 runs (20 atoms, bands at 1 k-point): 9 s (32 k-points) and 9 s (3×3×3 k-mesh) on 4 vCPUs (AMD EPYC).", "HSE06 single point (20 atoms, 32 k-points): 22 s on 16 vCPUs (AMD EPYC).", "HSE06 single point, 2 runs (4 k-points, cell with vacuum): 7.5 min (40 atoms) and 14 min (60 atoms) on 16 vCPUs (AMD EPYC).", "Together these used 23 vCPU-hours.", "These runs were for 8 cuts of its faces together."]}}